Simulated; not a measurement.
{"formula": "TlAgSbBr5", "space_group": "C2/c", "property": "electric field gradients and quadrupole couplings", "method": {"name": "r²SCAN+rVV10", "program": "dft", "known_error": "In our tests on 74 crystals, 83 quadrupole couplings of various elements lay typically 10% from the measured ones, and within 25% four times in five, though small ones can be far off."}, "notes": ["The gradients are for atoms at rest. Vzz is the tensor's principal value of largest size. A coupling is the size of eQVzz/h, for the isotope's tabulated quadrupole moment Q (Stone, IAEA, INDC(NDS)-0833, 2021). A site's number counts its element's sites in the structure's order.", "Spin–orbit coupling is left out, which can move the gradients at and beside Tl and Sb. In our tests it moved some heavy elements' by next to nothing, and Bi's in Bi₂Se₃ by over half.", "We haven't compared a gradient at Tl with measurement, so the known error doesn't cover it.", "The remaining notes are on the crystal's structure and ground state.", "r²SCAN+rVV10 puts Cu's and Ag's filled d levels too high, so such a compound's gap is typically 1 to 2 eV too narrow, and can close.", "With spin–orbit coupling a gap in r²SCAN+rVV10 is usually too narrow, so it needn't be nearer the real one than the gap without."], "caution": "Some of these results are doubtful; see the notes after them.", "values": {"sites": {"Tl": {"Vzz_1e21_V_per_m2": 9.65, "asymmetry": 1.0}, "Ag": {"Vzz_1e21_V_per_m2": -4.81, "asymmetry": 0.53}, "Sb": {"Vzz_1e21_V_per_m2": 5.82, "asymmetry": 0.93, "isotope": "121Sb", "quadrupole_coupling_size_MHz": 76.4, "highest_NQR_line_MHz": 20.4}, "Br1": {"Vzz_1e21_V_per_m2": 27.1, "asymmetry": 0.89, "Vzz_axis": "along c", "isotope": "79Br", "quadrupole_coupling_size_MHz": 202, "highest_NQR_line_MHz": 114}, "Br2": {"Vzz_1e21_V_per_m2": 24.9, "asymmetry": 0.41, "Vzz_axis": "towards a neighbouring Sb", "isotope": "79Br", "quadrupole_coupling_size_MHz": 186, "highest_NQR_line_MHz": 95.4}, "Br3": {"Vzz_1e21_V_per_m2": 22.5, "asymmetry": 0.91, "Vzz_axis": "at 44° to its shortest bond (to Ag)", "isotope": "79Br", "quadrupole_coupling_size_MHz": 168, "highest_NQR_line_MHz": 94.7}}}, "structure": {"cell": {"a": 8.804, "b": 12.2, "c": 10.072, "beta": 106.76}, "sites": [["Tl", "4e", 0, 0.3799, 0.25], ["Ag", "4e", 0, 0.6578, 0.25], ["Sb", "4a", 0, 0, 0], ["Br", "4e", 0, 0.103, 0.25], ["Br", "8f", 0.1351, 0.1968, 0.6164], ["Br", "8f", 0.1914, 0.4237, 0.984]], "relaxed_in": "r²SCAN+rVV10", "starting_structure": "a calculated one from the Alexandria database"}, "ground_state": {"method": "r²SCAN+rVV10", "program": "dft", "energy_above_hull_meV_per_atom": 58, "magnetic_order": "none"}, "notes_on_the_results": {"notes": ["By Löwdin's projections, Br1's p orbital along the axis of Vzz holds 1.59 electrons, and the two across it 1.86 each on average; Br2's p orbital along the axis of Vzz holds 1.66 electrons, and the two across it 1.88 each on average; Br3's p orbital along the axis of Vzz holds 1.66 electrons, and the two across it 1.87 each on average. These counts move charge from anions to cations, so they compare only between sites with like neighbours, and to about 0.03 electron. In our tests such counts followed large changes of a gradient, but not always those of about 10%.", "Where the asymmetry is near 1, Vzz's sign and axis say little.", "The remaining notes are on the crystal's structure and ground state.", "The crystal's relaxation moved far from the starting structure."]}, "run_times": {"this_property": ["r²SCAN+rVV10 single point with electric field gradients (16 atoms, 84 k-points): 27 s on 16 vCPUs (Intel Xeon).", "r²SCAN+rVV10 single point (16 atoms, 84 k-points): 18 s on 16 vCPUs (Intel Xeon).", "Together these used 12 vCPU-minutes."]}}